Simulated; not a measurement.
{"material": "amorphous SiO₂/largely crystalline HfO₂ with an oxide layer of 50% Ag and 50% Ba", "family": "dipole layers between amorphous silica and largely crystalline hafnia", "design": {"dopant": "Ag", "codopant": "Ba", "share": 50}, "added_cations_1e14_per_cm2": {"Ag": 3.63, "Ba": 3.63}, "method": "Learned potentials made this structure. NEP89 quenched the two films, and PET-MAD relaxed them, and then, with every mass set to 25 u, melted the middle of the stack at 5000 K, held it at 3200 K for 4.5 ps, cooled it to 1400 K in 9 ps and then to 100 K, and relaxed it. r²SCAN at 500 eV (PAW, Γ point, dipole correction) then relaxed it for up to 12 steps, towards 0.12 eV/Å. Atoms tagged 0 stayed where the potentials put them, and those tagged 2 moved as one body. The undoped stacks' and crystalline oxides' values were calculated beforehand in the DFT code, with the same PAW files. A threshold shift is the vacuum step of a blank, which is the same stack with a layer of HfO₂, less this stack's.", "check_against_measurements": "This method missed its check: for six elements, differences between mean shifts were 0.32 V off, where 0.25 was allowed and predicting no change gives 0.44. That supports a large change's direction, and not its size. The other quantities are unchecked. No measured shift was compared for Ag. No measured shift was compared for Ba.", "limits": "There is no silicon channel, gate metal or fixed charge, and the layer was put at the interface by hand. The potentials have no explicit long-range electrostatics. PET-MAD's energies favour large dipoles more than r²SCAN's do, so it probably exaggerates differences between layers. The slab's free faces can set its gap. The melt's height is fixed by an assumed volume for each oxide, which the added thickness mostly repeats.", "note": "This is one small glass. Its step scatters from glass to glass by 0.6 to 1.2 V, depending on the layer, so only the mean of many is a prediction. A state's shares are as the DFT code divides it among the atoms, and another division would give other shares.", "zero_of_the_shifts": "The blank only adds HfO₂ to HfO₂, which should shift nothing, yet its vacuum step lies 0.26 ± 0.05 V from that of the stack with no layer, for an unknown cause. So the zero of these shifts is unsure by about that much, and those from the blank were mostly more negative than the measured ones.", "threshold_shift_of_all_cells_V": {"mean": -1.157, "standard_error": 0.089, "cells": 121, "mean_from_the_stack_with_no_layer": -0.899}, "r2SCAN": {"vacuum_step_hafnia_less_silica_eV": -0.651, "slab_gap_eV": 2.234, "highest_filled_state_shares": {"O": 0.42, "Si": 0.01, "Hf": 0.01, "Ba": 0.01, "Ag": 0.56}, "lowest_empty_state_shares": {"O": 0.35, "Si": 0.01, "Hf": 0.02, "Ba": 0.02, "Ag": 0.6}, "threshold_shift_V": -0.645, "largest_force_left_eV_per_angstrom": 0.104, "dopants": {"Ag": {"effective_coordination_number": 2.16, "oxygen_bond_angstrom": 2.171, "share_of_its_oxygens_on_Si": 0.43, "share_of_its_oxygens_on_Hf": 0.43}, "Ba": {"effective_coordination_number": 5.18, "oxygen_bond_angstrom": 2.689, "share_of_its_oxygens_on_Si": 0.78, "share_of_its_oxygens_on_Hf": 0.22}}, "Si_O_Si_bridges": 43, "oxygens_on_one_Si": 10, "O_O_bonds": 0}, "structure_from_the_learned_potentials": {"cell_angstrom": [10.5, 10.5, 29.0], "elements": "O O Si O O O O Si O O O Si O O O Si O Si Si O O O O O O O Si O Si Si O O O Si O O Si O Si O Si O O O O Si O O Si O Si O O O O Si O O Si O O Si Si O O Si Si O Si Si O O O O Hf O O O O O O O O O Hf Hf O Hf Hf O O Hf O Hf O O O Hf O Hf Hf O O O O O O Hf Hf O O O Hf Hf O O Hf O Hf O O Hf O O O Hf O O O O Hf Hf O Hf O O O Hf O O O O Hf Hf O Ba Ag Ba O Ag Ba O Ba O O Ag Ag O", "tags": "10001001100001100100101100100110101011111001100111110011100001001111001122121112221222121112211211212121222122111212121122221221111222112111212111111111111111", "positions_angstrom": [[6.468, 9.031, 9.878], [10.329, 9.98, 5.422], [3.38, 1.358, 6.125], [6.757, 5.049, 8.319], [2.257, 8.864, 12.053], [6.169, 8.656, 5.622], [4.841, 9.188, 7.804], [3.821, 9.504, 12.045], [5.652, 4.782, 14.6], [3.032, 5.545, 5.197], [8.821, 7.913, 5.498], [7.364, 7.682, 6.165], [7.902, 3.769, 6.35], [8.584, 7.502, 10.277], [3.205, 1.761, 10.201], [0.332, 0.782, 6.24], [10.494, 8.426, 7.53], [4.302, 2.043, 9.06], [10.331, 9.633, 8.619], [9.469, 2.91, 8.346], [9.076, 3.977, 10.779], [4.723, 3.605, 8.946], [4.905, 5.938, 10.157], [5.477, 0.92, 9.243], [10.488, 4.592, 6.642], [1.016, 7.548, 5.231], [10.169, 3.591, 9.673], [3.54, 8.05, 5.859], [9.413, 3.357, 6.785], [8.319, 1.865, 16.164], [1.208, 0.682, 11.764], [0.295, 0.471, 7.844], [0.814, 2.764, 10.439], [10.304, 8.426, 5.9], [10.027, 9.143, 12.017], [1.853, 0.997, 5.804], [0.945, 9.632, 11.424], [8.108, 7.69, 12.863], [3.732, 1.94, 13.474], [7.066, 2.697, 15.469], [1.984, 1.995, 11.201], [9.912, 2.078, 5.918], [6.963, 6.157, 5.861], [6.532, 3.993, 10.765], [0.678, 4.82, 9.107], [3.625, 4.202, 5.963], [1.872, 6.428, 7.362], [3.755, 0.447, 12.813], [7.825, 8.458, 9.219], [4.013, 9.572, 10.397], [5.732, 4.726, 9.558], [0.872, 9.329, 9.827], [3.558, 1.579, 7.732], [3.666, 2.724, 5.273], [5.306, 2.411, 13.467], [5.176, 9.811, 9.286], [4.935, 8.648, 12.74], [4.324, 0.111, 5.658], [2.386, 6.914, 5.878], [5.187, 4.408, 6.33], [7.48, 7.823, 7.764], [9.288, 7.617, 11.804], [4.714, 9.126, 6.203], [2.556, 3.998, 7.186], [10.463, 6.545, 11.87], [7.779, 3.228, 11.512], [6.396, 3.438, 14.188], [2.698, 2.778, 12.438], [6.7, 4.818, 6.707], [1.29, 4.928, 7.598], [7.552, 3.801, 13.07], [8.796, 9.757, 9.048], [6.399, 5.702, 23.739], [1.148, 8.456, 21.978], [2.953, 3.26, 18.578], [1.14, 5.729, 21.787], [9.874, 7.086, 20.034], [2.974, 6.028, 13.392], [4.775, 7.279, 17.933], [4.652, 8.458, 21.967], [4.651, 0.483, 21.782], [6.399, 0.452, 23.734], [6.389, 7.075, 19.951], [2.896, 5.704, 23.733], [9.901, 9.576, 22.276], [8.147, 1.739, 23.371], [6.42, 9.813, 20.136], [8.147, 6.988, 23.369], [1.151, 0.701, 19.637], [2.897, 1.863, 20.015], [1.02, 7.371, 18.11], [4.648, 1.741, 23.365], [4.647, 3.207, 21.976], [4.623, 0.659, 19.649], [6.38, 4.55, 20.1], [9.898, 8.141, 23.803], [9.877, 9.849, 20.159], [8.116, 0.658, 19.609], [6.396, 8.143, 23.791], [4.644, 5.972, 19.643], [4.648, 6.993, 23.36], [7.7, 1.761, 17.725], [6.396, 2.893, 23.8], [4.603, 2.072, 18.129], [1.144, 3.204, 21.976], [9.896, 5.699, 23.739], [8.154, 8.453, 21.978], [9.853, 8.478, 18.611], [9.894, 4.323, 22.269], [9.895, 2.891, 23.796], [8.166, 7.25, 18.114], [4.652, 4.543, 18.156], [8.166, 5.854, 19.645], [2.895, 4.324, 22.269], [9.944, 4.588, 20.061], [2.902, 8.143, 23.79], [2.871, 8.583, 18.171], [9.902, 0.451, 23.748], [10.081, 3.386, 18.269], [1.353, 2.064, 18.016], [2.896, 2.892, 23.796], [2.901, 9.576, 22.265], [8.154, 0.477, 21.791], [4.65, 5.728, 21.783], [9.664, 2.776, 16.386], [1.147, 1.74, 23.368], [2.903, 0.452, 23.733], [9.816, 1.837, 19.559], [2.837, 9.849, 19.995], [8.145, 4.347, 18.223], [6.339, 3.248, 18.484], [6.398, 4.324, 22.27], [8.145, 3.2, 21.976], [1.145, 6.99, 23.367], [6.429, 1.846, 19.917], [2.677, 8.917, 16.259], [8.146, 5.727, 21.787], [1.165, 5.998, 19.642], [2.922, 4.58, 20.137], [0.955, 9.881, 18.129], [1.144, 0.481, 21.787], [8.146, 9.71, 18.211], [6.405, 9.576, 22.265], [6.422, 8.498, 18.546], [3.055, 2.109, 14.917], [7.466, 10.3, 13.116], [2.874, 7.447, 14.871], [2.391, 6.289, 10.881], [7.859, 1.667, 11.529], [5.022, 6.033, 16.185], [5.983, 6.364, 12.544], [8.701, 0.556, 15.352], [1.111, 0.557, 15.737], [2.942, 7.083, 19.725], [1.253, 4.58, 18.141], [0.727, 5.836, 13.815], [2.984, 4.339, 14.688], [4.733, 9.748, 18.22]]}, "structure_after_r2SCAN": {"cell_angstrom": [10.5, 10.5, 29.0], "elements": "O O Si O O O O Si O O O Si O O O Si O Si Si O O O O O O O Si O Si Si O O O Si O O Si O Si O Si O O O O Si O O Si O Si O O O O Si O O Si O O Si Si O O Si Si O Si Si O O O O Hf O O O O O O O O O Hf Hf O Hf Hf O O Hf O Hf O O O Hf O Hf Hf O O O O O O Hf Hf O O O Hf Hf O O Hf O Hf O O Hf O O O Hf O O O O Hf Hf O Hf O O O Hf O O O O Hf Hf O Ba Ag Ba O Ag Ba O Ba O O Ag Ag O", "tags": "10001001100001100100101100100110101011111001100111110011100001001111001122121112221222121112211211212121222122111212121122221221111222112111212111111111111111", "positions_angstrom": [[6.47, 9.04, 9.873], [10.329, 9.98, 5.422], [3.38, 1.358, 6.125], [6.757, 5.049, 8.319], [2.242, 8.855, 12.037], [6.169, 8.656, 5.622], [4.841, 9.188, 7.804], [3.802, 9.494, 12.025], [5.717, 4.664, 14.514], [3.032, 5.545, 5.197], [8.821, 7.913, 5.498], [7.364, 7.682, 6.165], [7.902, 3.769, 6.35], [8.598, 7.498, 10.25], [3.188, 1.764, 10.194], [0.332, 0.782, 6.24], [10.494, 8.426, 7.53], [4.296, 2.046, 9.064], [10.331, 9.633, 8.619], [9.469, 2.91, 8.346], [9.07, 4.0, 10.754], [4.723, 3.605, 8.946], [4.91, 5.973, 10.098], [5.467, 0.92, 9.247], [10.488, 4.592, 6.642], [1.016, 7.548, 5.231], [10.166, 3.597, 9.665], [3.54, 8.05, 5.859], [9.413, 3.357, 6.785], [8.301, 1.634, 15.955], [1.169, 0.668, 11.734], [0.295, 0.471, 7.844], [0.794, 2.746, 10.416], [10.304, 8.426, 5.9], [10.012, 9.12, 12.0], [1.853, 0.997, 5.804], [0.925, 9.612, 11.412], [8.1, 7.636, 12.833], [3.703, 1.92, 13.45], [7.018, 2.49, 15.343], [1.957, 1.983, 11.187], [9.912, 2.078, 5.918], [6.963, 6.157, 5.861], [6.523, 4.021, 10.764], [0.681, 4.819, 9.101], [3.625, 4.202, 5.963], [1.872, 6.428, 7.362], [3.68, 0.418, 12.806], [7.828, 8.461, 9.213], [3.997, 9.568, 10.378], [5.728, 4.736, 9.547], [0.875, 9.309, 9.815], [3.558, 1.579, 7.732], [3.666, 2.724, 5.273], [5.281, 2.351, 13.339], [5.172, 9.812, 9.283], [4.943, 8.658, 12.698], [4.324, 0.111, 5.658], [2.386, 6.914, 5.878], [5.187, 4.408, 6.33], [7.48, 7.823, 7.764], [9.286, 7.583, 11.788], [4.714, 9.126, 6.203], [2.556, 3.998, 7.186], [10.484, 6.536, 11.831], [7.781, 3.194, 11.432], [6.408, 3.31, 14.082], [2.65, 2.751, 12.437], [6.7, 4.818, 6.707], [1.29, 4.928, 7.598], [7.598, 3.663, 13.016], [8.794, 9.763, 9.036], [6.373, 5.415, 23.485], [1.123, 8.169, 21.725], [2.936, 2.979, 18.302], [1.114, 5.441, 21.534], [9.851, 6.804, 19.766], [3.156, 5.948, 13.135], [4.713, 7.046, 17.742], [4.627, 8.171, 21.713], [4.625, 0.196, 21.528], [6.373, 0.165, 23.481], [6.36, 6.795, 19.706], [2.87, 5.416, 23.479], [9.875, 9.289, 22.022], [8.121, 1.452, 23.118], [6.408, 9.535, 19.891], [8.122, 6.701, 23.115], [1.118, 0.429, 19.389], [2.875, 1.586, 19.743], [1.012, 7.106, 17.862], [4.623, 1.454, 23.112], [4.621, 2.919, 21.723], [4.612, 0.4, 19.399], [6.353, 4.271, 19.848], [9.872, 7.854, 23.55], [9.853, 9.56, 19.906], [8.098, 0.377, 19.367], [6.37, 7.856, 23.537], [4.61, 5.689, 19.406], [4.622, 6.706, 23.107], [7.718, 1.488, 17.514], [6.37, 2.606, 23.546], [4.598, 1.8, 17.881], [1.118, 2.917, 21.722], [9.87, 5.412, 23.485], [8.129, 8.166, 21.725], [9.828, 8.201, 18.351], [9.868, 4.036, 22.015], [9.869, 2.604, 23.543], [8.131, 6.97, 17.871], [4.637, 4.278, 17.907], [8.137, 5.58, 19.391], [2.869, 4.037, 22.015], [9.922, 4.308, 19.815], [2.876, 7.855, 23.536], [2.836, 8.326, 17.959], [9.876, 0.163, 23.494], [10.066, 3.111, 18.047], [1.313, 1.796, 17.777], [2.87, 2.605, 23.542], [2.876, 9.288, 22.011], [8.128, 0.19, 21.537], [4.624, 5.441, 21.53], [9.652, 2.53, 16.147], [1.121, 1.452, 23.114], [2.877, 0.164, 23.479], [9.796, 1.56, 19.334], [2.806, 9.569, 19.739], [8.127, 4.076, 17.982], [6.32, 2.976, 18.236], [6.373, 4.037, 22.017], [8.119, 2.912, 21.722], [1.12, 6.703, 23.114], [6.412, 1.572, 19.669], [2.679, 8.751, 16.055], [8.12, 5.44, 21.533], [1.144, 5.722, 19.389], [2.9, 4.293, 19.876], [0.908, 9.624, 17.876], [1.118, 0.194, 21.533], [8.121, 9.436, 17.96], [6.379, 9.288, 22.012], [6.398, 8.228, 18.317], [3.066, 2.1, 14.906], [7.372, 10.234, 12.927], [2.966, 7.331, 14.646], [2.417, 6.358, 10.77], [7.858, 1.637, 11.338], [5.065, 5.894, 16.027], [5.944, 6.312, 12.525], [8.662, 0.345, 15.108], [1.082, 0.363, 15.512], [2.909, 6.807, 19.499], [1.225, 4.314, 17.888], [0.814, 5.871, 13.737], [3.0, 4.365, 14.626], [4.729, 9.497, 17.984]]}, "run_times": ["melt and quench of 2 cells with the learned potential PET-MAD, 64 runs (158 atoms): 1,926 to 5,491 s each on 4 vCPUs (AMD EPYC, Intel Xeon).", "r²SCAN relaxation, 122 runs (158 atoms): 113 to 1,238 s each on 16 vCPUs (AMD EPYC, Intel Xeon).", "HSE06 single point, 3 runs (158 atoms): 436 to 869 s each on 16 vCPUs (AMD EPYC, Intel Xeon)."]}